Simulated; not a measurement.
{"formula": "Ca6Au5In", "space_group": "Cmmm", "property": "Mössbauer parameters", "of": {"nucleus": "197Au"}, "method": {"name": "r²SCAN", "program": "dft", "known_error": "Those of linear gold(I) were 11 to 38% too small, and those of square-planar gold(III) up to 1.9 mm/s off, most of all where the measured one is near zero."}, "notes": ["Spin–orbit coupling is left out, which can move the gradients at and beside Au and In. In our tests it moved some heavy elements' by next to nothing, and Bi's in Bi₂Se₃ by over half.", "Where the asymmetry is near 1, the signs and Vzz's axis say little.", "The line was fitted to shifts from −1.47 to +2.45 mm/s, so one outside that range may be further off."], "caution": "Some of these results are doubtful; see the notes after them.", "structure": {"cell": {"a": 5.154, "b": 15.528, "c": 7.268}, "sites": [["Ca", "4k", 0, 0, 0.2382], ["Ca", "8n", 0, 0.3286, 0.2506], ["Au", "2b", 0.5, 0, 0], ["Au", "4i", 0, 0.1681, 0], ["Au", "4j", 0, 0.1546, 0.5], ["In", "2c", 0.5, 0, 0.5]], "relaxed_in": "r²SCAN", "starting_structure": "a calculated one from the Alexandria database"}, "values": {"sites": {"Au1": {"isomer_shift_mm_per_s": null, "quadrupole_splitting_mm_per_s": -1.06, "Vzz_1e21_V_per_m2": -8.79, "asymmetry": 0.95, "Vzz_axis": "along c"}, "Au2": {"isomer_shift_mm_per_s": null, "quadrupole_splitting_mm_per_s": -0.18}, "Au3": {"isomer_shift_mm_per_s": null, "quadrupole_splitting_mm_per_s": 0.77, "Vzz_1e21_V_per_m2": 6.75, "asymmetry": 0.66, "Vzz_axis": "along c"}}}, "ground_state": {"method": "r²SCAN", "program": "dft", "energy_above_hull_meV_per_atom": 52, "magnetic_order": "none"}, "notes_on_the_results": {"notes": ["The parameters are for atoms at rest. Velocities are for the γ ray of 77.3 keV. The splitting has the sign of eQVzz, for the ground level's tabulated quadrupole moment Q of +547 mb (Stone, IAEA, INDC(NDS)-0833, 2021). A site's number counts its element's sites in the structure's order.", "At Au1 the isomer shift comes out as +6.05 mm/s.", "At Au1, a coarser mesh of k-points changes the quadrupole splitting by 0.08 mm/s.", "At Au2 the isomer shift comes out as +6.50 mm/s.", "At Au2, a coarser mesh of k-points changes the quadrupole splitting by 0.06 mm/s.", "So its gradient, in 10²¹ V/m², isn't given as a value: Vzz = −1.56 along a and η = 0.60.", "At Au3 the isomer shift comes out as +6.14 mm/s.", "At Au3, a coarser mesh of k-points changes the quadrupole splitting by 0.05 mm/s.", "By Löwdin's projections in the DFT code, Au1's d orbitals hold 9.70 electrons, and dxy + dx²−y² − (dxz + dyz)/2 − dz² is +0.01, with z along the axis of Vzz; Au2's d orbitals hold 9.71 electrons, and dxy + dx²−y² − (dxz + dyz)/2 − dz² is 0.00, with z along the axis of Vzz; Au3's d orbitals hold 9.70 electrons, and dxy + dx²−y² − (dxz + dyz)/2 − dz² is 0.00, with z along the axis of Vzz. These counts move charge from anions to cations, so they compare only between sites with like neighbours, and to about 0.03 electron. A positive imbalance makes Vzz more positive, but uneven p orbitals, which aren't counted, often outweigh it.", "The isomer shift is against a source in Pt, from the density at the nucleus by a straight line that is fitted to the measured shifts of 12 sites. It misses those by nearly a fifth of their range, so the shift isn't given as a value.", "The remaining notes are on the crystal's structure and ground state.", "Spin–orbit coupling takes the ground state's density of states at the Fermi level from 0.64 to 0.50 per eV per atom."]}, "run_times": {"this_property": ["r²SCAN single point with electric field gradients (12 atoms, 648 k-points): 2.4 min on 4 vCPUs (Intel Xeon).", "r²SCAN single point with electric field gradients on a coarser k-mesh as a check (12 atoms, 320 k-points): 92 s on 4 vCPUs (Intel Xeon).", "r²SCAN single point (12 atoms, 320 k-points): 12 s on 16 vCPUs (AMD EPYC).", "Together these used 19 vCPU-minutes."]}}